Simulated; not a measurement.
{"material": "A free film of monoclinic (P2₁/c) ZrO2 with (111) faces, 2 layers of cations thick, with its lattice free, bare", "series": ["A free film of monoclinic (P2₁/c) ZrO2 with (111) faces, 2 layers of cations thick, bare. What changes is the strain.", "A free film of monoclinic (P2₁/c) ZrO2 with (111) faces, with its lattice free, bare. What changes is the thickness.", "A free film of a compound in the phase monoclinic (P2₁/c) with (111) faces, 2 layers of cations thick, with its lattice free, bare. What changes is the compound.", "A free film of ZrO2 with faces that come from the fluorite cube's {111}, 2 layers of cations thick, with its lattice free, bare. What changes is the phase and its face."], "method": "Plane-wave PAW DFT in VASP 6.6.1, with static nuclei and a 600 eV cutoff, on a neutral periodic film of Zr8O16 with 14 Å of vacuum and a dipole correction. It was cut from the crystal's r²SCAN+rVV10 structure (indexed on a cell of 5.130, 5.234 and 5.291 Å at 90.0°, 99.1° and 90.0°), with a face of 7.328 × 7.442 Å at 115.0°. Energies are on a 1×2 k-mesh that is shifted off Γ. Levels are on a 2×2 one with Γ, which can miss a band's edge, and so are HSE06's energies, as differences from r²SCAN+rVV10's. One-shot HSE06 is HSE06's energy and levels on r²SCAN+rVV10's orbitals, without self-consistency. There is no vibrational energy, substrate or electrode. It began as the film that was found at that lattice with the help of the learned potential PET-MAD, whose search is in its own record, and r²SCAN+rVV10 then relaxed its atoms and its face's cell, with steps from PET-MAD. Areas are those before that, and its bonds are compared with the crystal's with that strain undone. Every atom was free, with no symmetry. The other functionals' values are single points on that structure and on its crystal's. By our own marks, a film keeps its phase if at most a twentieth of its middle layers' bonds break, as few are new, and as vectors they lie within 0.42 Å of the crystal's on average. A bond that moves by over 1.2 Å counts as broken.", "known_errors": ["r²SCAN+rVV10's bare surface energies, as means over Wulff shapes, against 17 measured on oxides, nearly all by calorimetry on powders: 28% off on average (our mark is 25%), and 7 are too large in size; the changes between them are 79% off (mark 50%), and 37 of 49 go the right way. This missed our marks. The measurements disagree too: monoclinic ZrO2 has 3.45 J/m² by its heat of solution (Radha et al., 2009), and 1.93 by that of adsorbing water (Drazin and Castro, 2015).", "r²SCAN+rVV10's shifts of the outer atoms, against 18 from diffraction on TiO2, Al2O3, MgO and ZnO: 64% off on average (our mark is 40%), and 12 are too large in size; 16 of 18 have the right sign. This missed our marks.", "The crystals' ionisation energies in HSE06, one-shot or self-consistent, against 9 from photoemission on oxides and GaN: 7% off on average (our mark is 10%), and 3 are too large in size; the changes between them are 71% off (mark 50%), and 24 of 27 go the right way. This missed our marks.", "A search with twice the effort, from another seed, found a lower form, by over 0.02 J/m², in 0 of 40 bare films that keep their phase. The largest gain was 0.00 J/m², or 0% of their mean surface energy.", "The records give the forms so found, but a film with no such start may have missed as much.", "In PBEsol, Quantum ESPRESSO's energies for each area differ from VASP's by 1.1% on average, in 82 of our bare films.", "On average over the 319 of our bare ZrO2 films that had both, one-shot HSE06 differs from self-consistent HSE06 by 0.2% in the energy for each area, +0.05 eV (+0.6%) in the ionisation energy and +0.12 eV (+2.4%) in the gap."], "doubts": ["Some of these results are doubtful; see the notes after them."], "thickness_at_the_crystal's_density_nm": 0.57, "r²SCAN+rVV10_phase": "Of the 28 bonds that its middle has as cut, it has broken 4, and it has made 4 new. As vectors they lie 0.70 Å from the crystal's. The coordination there is 6.9. So it has left its phase, as it was cut.", "energies": {"about": "The film's energy over that of its crystal, for the area of its two faces, so it's their mean.", "excess_energy_J_per_m2": {"r²SCAN+rVV10": 1.044, "r²SCAN": 0.901, "PBEsol": 0.821, "LDA": 0.918, "one-shot HSE06": 0.811, "HSE06": 0.808, "spread_as_percent_of_the_main_value": 23}, "the_compound's_usual_phase": "monoclinic (P2₁/c)", "the_film's_energy_over_that_phase's_crystal_meV_per_cation": {"r²SCAN+rVV10": 804.7, "r²SCAN": 695.1, "PBEsol": 633.0, "LDA": 708.1, "one-shot HSE06": 625.3, "HSE06": 623.2}}, "r²SCAN+rVV10_stress": {"principal_strains_percent": [-5.04, -14.05], "energy_gained_by_freeing_the_lattice_meV_per_cation": 367.5}, "levels_eV": {"the_top's_vacuum_over_the_bottom's": {"r²SCAN+rVV10": 0.0, "r²SCAN": 0.0, "PBEsol": 0.0, "LDA": 0.0, "HSE06": 0.0}, "about_the_edges": "Against the vacuum beside each face. The film's own edges are its last filled and first empty levels, wherever in the film they lie.", "the_film's_own_edges": {"r²SCAN+rVV10": {"top": {"ionisation_energy": 7.77, "electron_affinity": 3.19}, "bottom": {"ionisation_energy": 7.77, "electron_affinity": 3.18}, "gap": 4.58}, "one-shot HSE06": {"top": {"ionisation_energy": 8.5, "electron_affinity": 2.7}, "bottom": {"ionisation_energy": 8.5, "electron_affinity": 2.7}, "gap": 5.8}, "HSE06": {"top": {"ionisation_energy": 8.47, "electron_affinity": 2.77}, "bottom": {"ionisation_energy": 8.47, "electron_affinity": 2.77}, "gap": 5.7}}}, "r²SCAN+rVV10_structure": {"about": "Coordinations are Hoppe's effective ones, with their weighted bond lengths. An anion's charge is Bader's, with its hydrogens'. A face's anions are those down to 1.2 Å under its outer layer of cations.", "space_group_within_0.05_A": "P-3m1", "its_cut_leaves_two_like_faces": true, "the_crystal": {"coordination": 6.7, "bond_A": 2.143, "bader_charge_e": 2.67, "anions": ["4 O on 3 cations at 2.10 Å, -1.31 e", "4 O on 4 cations at 2.21 Å, -1.36 e"]}, "layers_of_cations_from_the_top": {"coordination": [6.9, 6.9], "bond_A": [2.157, 2.157], "bader_charge_e": [2.68, 2.68]}, "spacings_between_them_A": [3.063], "their_changes_from_the_crystal's_percent": [7.9], "each_face's_anions_and_any_foreign_ones_inside": {"top": ["4 O on 3 cations at 2.16 Å, -1.34 e", "4 O on 4 cations at 2.16 Å, -1.34 e"], "bottom": ["4 O on 3 cations at 2.16 Å, -1.34 e", "4 O on 4 cations at 2.16 Å, -1.34 e"]}, "cell_A": [[6.817, -0.271, 0.0], [-3.179, 6.043, 0.0], [0.0, 0.0, 18.8]], "fractional_positions": {"O": "0.5791 0.3125 0.6287; 0.0790 0.3125 0.6287; 0.5793 0.8130 0.6286; 0.0792 0.8129 0.6286; 0.2457 0.6458 0.5380; 0.7456 0.6458 0.5380; 0.2459 0.1463 0.5379; 0.7458 0.1462 0.5379; 0.9118 0.9789 0.4621; 0.4117 0.9789 0.4621; 0.9120 0.4793 0.4620; 0.4120 0.4793 0.4620; 0.5785 0.3123 0.3714; 0.0784 0.3122 0.3714; 0.5787 0.8127 0.3713; 0.0786 0.8126 0.3713", "Zr": "0.9122 0.9792 0.5815; 0.4122 0.9792 0.5815; 0.4122 0.4791 0.5815; 0.9121 0.4791 0.5815; 0.2454 0.6458 0.4185; 0.7454 0.6458 0.4185; 0.7453 0.1457 0.4185; 0.2453 0.1458 0.4185"}}, "notes_on_the_results": {"doubts": ["This film has left the phase that it was cut from, so its values are those of what it became, and its energy for each area isn't that phase's surface energy. "]}, "run_times": ["a crystal's r²SCAN+rVV10 relaxation in VASP, with steps from PET-MAD, 10 runs (12 to 24 atoms): 274 to 1,537 s each on 16 vCPUs (AMD EPYC, Intel Xeon).", "a search of the faces with the learned potential PET-MAD, 2 runs (24 atoms): 127 to 155 s each on 16 vCPUs (AMD EPYC, Intel Xeon).", "a film's r²SCAN+rVV10 relaxation in VASP, with steps from PET-MAD, 2 runs (24 atoms): 234 to 2,156 s each on 16 vCPUs (AMD EPYC, Intel Xeon).", "a film's r²SCAN+rVV10 relaxation in VASP, with steps from PET-MAD (24 atoms): 298 s on 8 vCPUs (Intel Xeon).", "a film's single points in VASP, in r²SCAN+rVV10, r²SCAN, PBEsol and the LDA, with Bader's charges by critic2 (24 atoms): 307 s on 8 vCPUs (Intel Xeon).", "a film's one-shot HSE06 single point in VASP, after one in r²SCAN+rVV10 (24 atoms): 286 s on 16 vCPUs (AMD EPYC).", "a film's HSE06 single point in VASP, after one in r²SCAN+rVV10 (24 atoms): 1,422 s on 16 vCPUs (AMD EPYC).", "a crystal's single points in VASP, in r²SCAN+rVV10, r²SCAN, PBEsol and the LDA, with Bader's charges by critic2 (12 atoms): 274 s on 8 vCPUs (AMD EPYC).", "a crystal's one-shot HSE06 single point in VASP, after one in r²SCAN+rVV10, 2 runs (12 atoms): 165 to 197 s each on 8 vCPUs (AMD EPYC, Intel Xeon).", "a crystal's HSE06 single point in VASP, after one in r²SCAN+rVV10, 2 runs (12 atoms): 995 to 1,148 s each on 32 vCPUs (AMD EPYC, Intel Xeon).", "a crystal's single points in VASP, in r²SCAN+rVV10, r²SCAN, PBEsol and the LDA, with Bader's charges by critic2 (12 atoms): 179 s on 16 vCPUs (AMD EPYC).", "a crystal's r²SCAN+rVV10 relaxation in VASP, with steps from PET-MAD, 2 runs (12 atoms): 330 to 446 s each on 8 vCPUs (Intel Xeon)."]}